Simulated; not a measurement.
{"material": "amorphous Al₅₂Lu₂₁Hf₁₈Si₉ oxide", "nominal_atomic_percent": {"Al": 19.73, "Hf": 6.83, "Lu": 7.97, "O": 62.05, "Si": 3.42}, "how_its_cells_were_made": "The learned potential PET-MAD-S 1.6 cooled 6 melts of about 101 atoms (starting temperature 3300 to 4300 K) at 73 to 95 K/ps, with its pressure corrected to DFT's, to 45% of their starting temperature, and then to 300 K in a few ps. VASP, in r²SCAN+rVV10 without spin, then relaxed each glass's atoms and volume at 0 K. Springs kept the hot anions from pairing. So fast a quench leaves more disorder than a real glass has, and the composition may really crystallise or unmix.", "cells": 6, "density": {"method": "The volume that VASP's r²SCAN+rVV10 gave after the learned potential's quench.", "known_error": "It was 4% from the measured density (root mean square) in 45 oxide glasses and dense films.", "g_per_cm3": 5.79}, "thermal_conductivity": {"method": "Calculated by the harmonic theory of Allen and Feldman, in r²SCAN+rVV10 without spin, by our plane-wave PAW DFT code. That relaxed each cell's atoms again at its volume, to 0.003 eV/Å, and found its force constants by perturbation theory, at 500 eV and Γ. They were interpolated to 4×4×4 wavevectors, with the long-ranged forces of the Born charges. A mode's diffusivity sums its couplings to the others by the heat flux, and we gave that sum's delta function a Gaussian's standard deviation of 1.3 to 1.4 meV, which is four spacings of the lower half of the modes. The modes have Bose–Einstein statistics, and the structure is frozen at every temperature. Anharmonicity, the long free paths of sound waves, any electrons' heat and a film's interfaces are left out.", "known_error": "It usually reads low, and it failed its check on films. For about 55 bulk oxide glasses at room temperature, it gave a median 0.8 of the measured value, and 0.65 to 1.1 for eight in ten. About a quarter of those were measured as diffusivities, which we multiplied by our own heat capacities. For 19 oxide and nitride films the median was 0.8 too, but that range was 0.5 to 1.6, and it predicted the changes between one laboratory's films no better than assuming none. In–Zn and In–Ga–Zn oxides read 0.45 to 0.75, and no oxide of Hf or Zr could be checked. Other temperatures are nearly unchecked, and the cold values can be much lower still, as Si₃N₄'s was at 100 K.", "numerical_tests": "In tests on three to fourteen oxide cells each, other k-points, a higher cutoff or HSE06 moved the value at 300 K by under 2%. Twice the atoms moved Al₂O₃'s by 2%, and SiO₂'s by −1 ± 8%. VASP's force constants, with our own sum, agreed within 3% in two cells.", "at_300_k_w_per_m_k": 0.839, "its_standard_error_over_the_cells": 0.006, "by_cell_at_300_k_w_per_m_k": {"1": 0.833, "2": 0.822, "3": 0.83, "4": 0.845, "5": 0.843, "6": 0.861}, "thermal_diffusivity_at_300_k_mm2_per_s": 0.354, "by_temperature_w_per_m_k": {"100 K": 0.362, "150 K": 0.533, "200 K": 0.666, "250 K": 0.766, "300 K": 0.839, "400 K": 0.934, "500 K": 0.989, "600 K": 1.02}}, "minimum_thermal_conductivity": {"method": "Cahill and Pohl's formula, for comparison, with the speeds of sound from Voigt's averages of VASP's r²SCAN+rVV10 elastic constants. For those a learned potential proposed how the ions follow a strain.", "known_error": "For about 75 oxides and nitrides, the value at 300 K was a median 1.0 times the measured one, and 0.7 to 1.6 for eight in ten. Such cells' Young's moduli average about a fifth under the measured ones, so the speeds are probably a tenth low.", "longitudinal_and_transverse_speeds_km_per_s": [5.49, 2.94], "at_300_k_w_per_m_k": 1.0, "at_high_temperature_w_per_m_k": 1.2}, "thermodynamics": {"method": "Our harmonic sums over the same r²SCAN+rVV10 modes of our DFT code, at constant volume.", "known_error": "They weren't checked against measurements. They leave out anharmonicity, expansion, the glass transition and the configurational entropy.", "heat_capacity_j_per_g_k": {"100 K": 0.151, "150 K": 0.236, "200 K": 0.308, "250 K": 0.365, "300 K": 0.409, "400 K": 0.469, "500 K": 0.506, "600 K": 0.528}, "vibrational_entropy_at_300_k_j_per_k_and_mole_of_atoms": 16.9, "zero_point_energy_mev_per_atom": 81.1}, "vibrations": {"method": "Our sums over the same harmonic r²SCAN+rVV10 modes and Allen–Feldman diffusivities of our DFT code, with the cells pooled. A participation ratio is 1 where all atoms share a mode's energy equally.", "known_error": "They weren't checked against measurements. In four cells of various glasses, VASP's wavenumbers agreed within about 5 cm⁻¹ (root mean square). So small a cell describes the lowest band poorly, and overstates a localised mode's participation ratio.", "columns": ["per cent of the modes", "their mean diffusivity in mm²/s", "per cent of the conductivity at 300 K", "their mean participation ratio at Γ", "per cent of the infrared intensity at Γ, by the Born charges of every cell"], "by_wavenumber_per_cm": {"0 to 100": [7.4, 0.538, 16.2, 0.15, 0.8], "100 to 200": [14.3, 0.366, 20.4, 0.29, 3.9], "200 to 300": [14.0, 0.375, 19.0, 0.43, 7.7], "300 to 400": [13.8, 0.36, 16.2, 0.42, 12.0], "400 to 500": [12.8, 0.333, 12.0, 0.39, 14.2], "500 to 600": [11.0, 0.291, 7.6, 0.34, 16.7], "600 to 700": [8.4, 0.252, 4.1, 0.29, 12.9], "700 to 800": [7.6, 0.225, 2.7, 0.2, 13.1], "800 to 900": [5.8, 0.19, 1.3, 0.15, 9.1], "900 to 1000": [3.2, 0.147, 0.4, 0.09, 5.5], "1000 to 1100": [1.5, 0.089, 0.1, 0.04, 3.8], "1100 to 1200": [0.2, 0.03, 0.0, 0.03, 0.4]}}, "dielectric_response": {"method": "Perturbation theory in r²SCAN+rVV10 by our DFT code, on a shifted 2×2×2 mesh, with the ions' part from the harmonic modes at Γ. One soft mode can dominate that part in a cell, so these are medians over every cell.", "known_error": "These weren't themselves checked against measurements. In 356 oxide cells both constants were a median 2% above those of a method in VASP, whose static constant erred by about 25% against measured oxides. That one was 1.6 to 1.8 times too high for five of nine films with much La or Zr, and only 0.4 to 0.6 of the four highest measured constants, those of Nb₂O₅, SrTa₂O₆, LaLuO₃ and a bismuth borate.", "electronic_dielectric_constant": 3.28, "static_dielectric_constant": 11.8, "mean_born_charges_e": {"Al": 2.82, "Hf": 4.55, "Lu": 3.57, "O": -2.03, "Si": 3.31}}, "run_times": ["r²SCAN+rVV10 relaxation, perturbation theory with a field and Allen–Feldman sums in our DFT code, 6 runs (100 to 103 atoms): 513 to 587 s each on 16 vCPUs (AMD EPYC)."]}